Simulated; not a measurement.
{"formula": "La2PtCuGe2", "space_group": "P-6m2", "property": "Bader charges", "method": {"name": "r²SCAN, with Bader's analysis of the density", "program": "our DFT code", "known_error": "In our tests on over 100 crystals, our DFT code's and VASP's mean charges of an element differed by 0.01 e in the median, and by about 0.3 e at most, in perchlorates, where our DFT code's match a calculation with all the electrons."}, "notes": ["Sites are numbered by element in the order of the structure's list, and are given only where an element's atoms differ by 0.05 e or more.", "A Bader charge is not an oxidation state: in a salt it's usually smaller, and in an alloy it also counts how the atoms share the space.", "Our own script averages the atoms' charges, and gives any maximum of the density on a bond between two like atoms of a non-metal or metalloid to those atoms.", "Electrons between the atoms, as in an electride, count as an atom's unless the density has a maximum there.", "The values leave out spin–orbit coupling."], "values": {"mean_charges_e": {"La": 1.62, "Pt": -1.3, "Cu": -0.42, "Ge": -0.76}, "charges_of_unlike_sites_e": {"Ge1": -1.11, "Ge2": -0.4}, "mean_basin_volumes_Å3": {"La": 22.2, "Pt": 25.8, "Cu": 18.6, "Ge": 23.6}}, "structure": {"cell": {"a": 4.3, "c": 8.505}, "sites": [["La", "2g", 0, 0, 0.2476], ["Pt", "1c", "1/3", "2/3", 0], ["Cu", "1f", "2/3", "1/3", 0.5], ["Ge", "1d", "1/3", "2/3", 0.5], ["Ge", "1e", "2/3", "1/3", 0]], "relaxed_in": "r²SCAN", "starting_structure": "a calculated one from the Open Quantum Materials Database"}, "ground_state": {"method": "r²SCAN", "program": "our DFT code", "energy_above_hull_meV_per_atom": 18, "magnetic_order": "none"}, "run_times": {"this_property": ["Our DFT code, r²SCAN single point with Bader charges (6 atoms, 864 k-points): 26 s on 4 vCPUs (AMD EPYC)."]}}